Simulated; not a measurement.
{"series": "infrared bands: on α-cristobalite SiO₂(101) with 4.9 single silanols per nm²: a precursor of Hf binds at O–H and loses Me as CH₄", "what_changes": "the rest of the precursor", "about": "These values are gathered from the members' own records, and the series may have further members that aren't given here. A pair of members is compared in the methods that have both. The methods disagree on it if two put it in opposite orders, each by more than any stated margin, and it's otherwise too close to tell if one is within that margin. Signs are counted likewise. A percentage is null where the mean size is within the margin. Agreement between methods doesn't show that they're right.", "quantities": [{"quantity": "the harmonic wavenumber of the mean C–H stretch of CH on two C and M, after the step, in cm⁻¹", "methods_and_checks": ["Plane-wave PAW DFT on slabs in VASP 6.6.1, with each method's force constants at its own minimum, for the atoms around the named group alone. In the quantity's name, M stands for an added group's central atom, A for one of the face's own atoms other than C, N, O or a chalcogen, and Hal for a halogen. A mean is over r²SCAN+rVV10's modes of that motion, by our code's assignment, whatever their phase or intensity, so neither it nor a highest mode need be where a member's band peaks. The other methods' modes are matched to those. Anharmonicity, which these values lack, lowers a stretch of H by about 4%, or more if it's hydrogen-bonded. Against 27 measured bands of groups on oxides and nitrides, mostly as powders or films, r²SCAN+rVV10's wavenumbers (with anharmonicity for stretches of H, and otherwise harmonic) are a median 1.5% off, or 27 cm⁻¹, with 11 too high. 25 are within 6%, and the worst is 9% off. Of 24 differences of 20 cm⁻¹ or more between like bands, 19 have the right sign, and their median error is 60%. 2 more measured bands couldn't be matched with a calculated one. 1 hadn't finished, and couldn't turn the verdict. That missed our marks, which were a median of 2.5%, nine in ten within 6%, four signs in five, and differences to 50%."], "members": [{"member": "Hf(MeCp)₂Me(OMe)", "note": "Here it's the mean C–H stretch of CH on two C and Hf.", "r²SCAN+rVV10": 3220.0, "rev-vdW-DF2": 3139.0, "PBEsol": 3139.0}, {"member": "HfCp₂Me₂", "note": "Here it's the mean C–H stretch of CH on two C and Hf.", "r²SCAN+rVV10": 3220.0, "rev-vdW-DF2": 3140.0, "PBEsol": 3150.0}], "agreement": {"margin": 10.0, "all methods": {"on_each_member's_sign": {"agree": 2, "disagree": 0}, "on_each_pair's_order": {"agree": 0, "disagree": 0, "too_close_to_tell": 1}}, "rev-vdW-DF2 against r²SCAN+rVV10": {"on_each_member's_sign": {"agree": 2, "disagree": 0}, "on_each_pair's_order": {"agree": 0, "disagree": 0, "too_close_to_tell": 1}, "mean_difference": -80.5, "mean_absolute_difference_as_percent_of_the_mean_size": 2.5, "mean_absolute_difference_in_changes_between_members_as_percent_of_their_mean_size": null}, "PBEsol against r²SCAN+rVV10": {"on_each_member's_sign": {"agree": 2, "disagree": 0}, "on_each_pair's_order": {"agree": 0, "disagree": 0, "too_close_to_tell": 1}, "mean_difference": -75.5, "mean_absolute_difference_as_percent_of_the_mean_size": 2.3, "mean_absolute_difference_in_changes_between_members_as_percent_of_their_mean_size": null}}}]}